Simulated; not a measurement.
{"formula": "SrAg2F11", "space_group": "I4/mcm", "property": "effective masses", "method": {"name": "r²SCAN without spin–orbit coupling or phonons, as the bare bands' conductivity masses, averaged over each edge's carriers at 300 K", "program": "The DFT code and BoltzTraP2 26.3.1", "known_error": "We have no test on magnets, whose masses depend strongly on the functional."}, "notes": ["A carrier's mass is the harmonic mean over directions.", "The distance to the next band is the least at one k-point, among the states within 0.1 eV of the edge.", "The moments are held in their order, which a real crystal may have lost at 300 K. Another order, even of nearly the same energy, can halve or double a heavy mass.", "Values are capped at 50 mₑ. A heavier mass is only rough, and the interpolation's noise can make it far too light.", "Coordinates of k are in the reciprocal axes of the conventional cell.", "The remaining notes are on the crystal's structure and ground state.", "Where the moments lie on non-metals, the gap in r²SCAN can be far narrower than a hybrid functional's.", "r²SCAN can choose the wrong magnetic order, or give one to a crystal that really has none."], "caution": "Some of these results are doubtful; see the notes after them.", "structure": {"cell": {"a": 9.076, "c": 10.509}, "sites": [["Ag", "8h", 0.1614, 0.6614, 0], ["Sr", "4a", 0, 0, 0.25], ["F", "4d", 0, 0.5, 0], ["F", "8h", 0.3122, 0.8122, 0], ["F", "32m", 0.0598, 0.2314, 0.3709]], "relaxed_in": "r²SCAN", "starting_structure": "a calculated one from the Alexandria database"}, "values": {"electron_mass_mₑ": 1.8, "electron_masses_by_direction_mₑ": {"in the ab plane": 1.6, "along c": 2.4}, "electron_density_of_states_mass_mₑ": 2.8, "effective_density_of_conduction_states_at_300_K_per_cm3": 1.2e+20, "conduction_bottom_at": "Γ", "distance_to_the_next_conduction_band_of_its_spin_eV": 0.0, "hole_mass_mₑ": 1.7, "hole_masses_by_direction_mₑ": {"in the ab plane": 1.1, "along c": "over 50"}, "hole_density_of_states_mass_mₑ": 11, "effective_density_of_valence_states_at_300_K_per_cm3": 8.8e+20, "valence_top_at": "zone-boundary point k = (0.5, 0, 0.5)", "distance_to_the_next_valence_band_of_its_spin_eV": 0.59}, "ground_state": {"method": "r²SCAN", "program": "dft", "energy_above_hull_meV_per_atom": 37, "magnetic_order": "antiferromagnetic"}, "notes_on_the_results": {"notes": ["Holes, whose edge lies at the zone-boundary point k = (0.5, 0, 0.5): 1.15 mₑ in the ab plane and 330 along c, with a harmonic mean of 1.73. Their density-of-states mass, with all bands and valleys, is 10.7 mₑ. At the edge's own wavevector, the next band of its spin lies 0.71 eV lower. Among the states within 0.1 eV of the edge, that vertical distance falls to about 0.59 eV.", "HSE06 puts the conduction bottom at zone-boundary point k = (0.5, 0, 0.5), so the electrons' masses may differ from these.", "The gap of these bands, 0.79 eV, is well under HSE06's, 1.79, so their edges may be other states than the real ones, or have other shapes."]}, "run_times": {"this_property": ["r²SCAN single point with band energies, 6 runs (28 atoms, 5×5×5 k-mesh, spin-polarised): from 27 s (bands at 1 k-point) to 1.7 min (bands at 320 k-points) on 16 vCPUs (AMD EPYC), summing to 6.5 min.", "BoltzTraP2, band interpolation and Boltzmann transport (28 atoms, 14 bands, 437 irreducible k-points): 7 s on 4 vCPUs (AMD EPYC).", "Together these used 1.7 vCPU-hours."]}}